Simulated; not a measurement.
{"formula": "C2H4LiNaO5", "space_group": "P-1", "property": "lattice thermal conductivity", "of": {"temperature_K": 600}, "method": {"name": "the phonons' Boltzmann equation with three-phonon, four-phonon and isotope scattering, and wave-like tunnelling between branches, on forces from r²SCAN+rVV10", "program": "The DFT code, phono3py 4.13 and FourPhonon 1.3, with our own scripts for the force constants", "known_error": "In our tests near 300 K, some in PBEsol, crystals that were too anharmonic for this method or had imaginary modes came out at 0.3 to 4 times the measured value."}, "notes": ["The crystal is taken as perfectly ordered, and any mixing of its elements on one kind of site, as in a solid solution, would usually lower the conductivity, and greatly if their masses differ widely.", "An element's sites are numbered in the order in which the structure lists them.", "Wavevectors q are in the reciprocal axes of the conventional cell.", "The remaining notes are on the crystal's structure and ground state.", "The gap in r²SCAN+rVV10 is typically 20 to 30% too narrow, by our tests."], "caution": "Some of these results are doubtful; see the notes after them.", "structure": {"cell": {"a": 6.812, "b": 8.094, "c": 10.184, "alpha": 110.53, "beta": 96.58, "gamma": 91.93}, "sites": [["Na", "2i", 0.0967, 0.3531, 0.3503], ["Na", "2i", 0.4086, 0.6396, 0.647], ["Li", "2i", 0.2141, 0.9297, 0.8557], ["Li", "2i", 0.3229, 0.6287, 0.2029], ["H", "2i", 0.0393, 0.8888, 0.5053], ["H", "2i", 0.0696, 0.9326, 0.2618], ["H", "2i", 0.1322, 0.0341, 0.1647], ["H", "2i", 0.1321, 0.4702, 0.8761], ["H", "2i", 0.3068, 0.2939, 0.973], ["H", "2i", 0.3276, 0.0814, 0.4851], ["H", "2i", 0.4363, 0.0585, 0.7287], ["H", "2i", 0.4495, 0.0232, 0.1689], ["C", "2i", 0.0996, 0.7675, 0.4373], ["C", "2i", 0.2002, 0.6075, 0.9105], ["C", "2i", 0.2964, 0.2571, 0.0668], ["C", "2i", 0.3766, 0.2176, 0.5592], ["O", "2i", 0.041, 0.0346, 0.2326], ["O", "2i", 0.1271, 0.7601, 0.3155], ["O", "2i", 0.1336, 0.6511, 0.4898], ["O", "2i", 0.1833, 0.6793, 0.8177], ["O", "2i", 0.2667, 0.0946, 0.0456], ["O", "2i", 0.285, 0.6783, 0.034], ["O", "2i", 0.3157, 0.3792, 0.186], ["O", "2i", 0.3689, 0.3389, 0.5094], ["O", "2i", 0.4352, 0.9548, 0.7596], ["O", "2i", 0.4353, 0.237, 0.6857]], "relaxed_in": "r²SCAN+rVV10", "starting_structure": "a calculated one from the Materials Project"}, "values": {"conductivity_W_per_m_K": null}, "ground_state": {"method": "r²SCAN+rVV10", "program": "dft", "energy_above_hull_meV_per_atom": 85, "magnetic_order": "none"}, "notes_on_the_results": {"notes": ["The conductivity isn't settled, since at 600 K the calculated widths of its phonons are on average 79.9% of their frequencies, counting none as over 100%, and we trust this perturbation theory only up to 8%. Without four-phonon scattering, whose calculated rates are unsure once they are so high, the mean width would be 13.1%. The fitted force constants give no imaginary phonon.", "The solution itself came to 2.76 W/(m K), as a mean over directions. That and the figures below may be far off, and count as no values. In our tests, crystals that were too anharmonic mostly came out at 0.4 to 0.9 times their measured conductivities, but CuI at 4 times. The force constants were fitted to the forces in 142 randomly displaced supercells, with Born charges found by perturbation theory with r²SCAN.", "By direction, the solution came to 1.08 W/(m K) along a, 3.42 along b and 4.02 along c, and its principal values are 1.04, 3.01 and 4.21. The lowest lies 8° from a.", "The heat capacity is 2.98 MJ/(m³ K). In displacements as large as classical thermal motion's, the cubic forces are 24% of the harmonic ones. The strongest bonds set that figure, which says little of a loosely held atom. Over all the modes, most of which carry little heat, the phonons' widths are on average 79.9% of their frequencies, and would be 13.1% without four-phonon scattering. Four-phonon collisions make 80% of the scattering of those that carry the heat.", "Half of the heat is carried by phonons below 446 cm⁻¹, and nine tenths below 848, in a spectrum that reaches 3611 and whose widest gap runs from 1714 to 2911. Half is carried by free paths of over 0.03 nm, in modes that hold 3.0% of the heat capacity. Half is carried by phonons that are faster than 1.1 km/s, and half by those that live longer than 0.03 ps. These medians follow whichever modes still carry the heat, so more scattering can raise them. Those figures are of the mean over directions. In the worst one, half of the heat is carried by modes that hold 1.4% of the heat capacity, and the carriers' velocities have a median component that way of 0.85 km/s, and their lifetimes a median of 0.04 ps. In the best, those are 1.0%, 0.84 km/s and 0.02 ps.", "By frequency, in steps of 200 cm⁻¹ from zero, the shares of the heat are 39, 8, 29, 12, 3, 0, 1, 0 and 8%. By branch, counted from the lowest at each wavevector, the first 6 carry 13, 16, 1, 0, 0 and 0%, and the other 150 together 69%.", "These are the 8 modes with the largest shares of the heat on this mesh of 75 wavevectors, each with its number of equivalent wavevectors, its frequency, speed and lifetime, and their joint share: branch 2 at q = (0, 1/5, 0), ×2, 24 cm⁻¹, 2.7 km/s, 0.06 ps, 4.5%; branch 1 at q = (1/5, −1/5, 0), ×2, 30 cm⁻¹, 2.3 km/s, 0.07 ps, 4.0%; branch 2 at q = (1/5, 1/5, 0), ×2, 34 cm⁻¹, 2.2 km/s, 0.08 ps, 3.8%; branch 1 at q = (1/5, 0, 0), ×2, 19 cm⁻¹, 2.2 km/s, 0.05 ps, 3.2%; branch 2 at q = (1/5, 0, 0), ×2, 21 cm⁻¹, 2.3 km/s, 0.04 ps, 3.0%; branch 1 at q = (1/5, 1/5, 0), ×2, 27 cm⁻¹, 2.2 km/s, 0.02 ps, 1.1%; branch 1 at q = (0, 1/5, 0), ×2, 16 cm⁻¹, 1.9 km/s, 0.03 ps, 1.0%; branch 81 at q = (1/5, 1/5, 0), ×2, 505 cm⁻¹, 1.4 km/s, 0.07 ps, 0.9%. The modes nearest Γ also stand for the longer waves that the mesh misses, so their shares, and those of the lowest frequencies, depend on the mesh. The four-phonon rates are sampled at random, so the lifetime and share of a mode that is scattered mostly that way can be far off.", "It would be 5% higher without four-phonon scattering, the same with one isotope of each element, and the same by relaxation times. Tunnelling between modes gives 100% of it, or 2.8 W/(m K), which is left out of the shares of the heat above. In grains of 100 nm, whose walls scatter every phonon, it is 2.76 W/(m K), or 100% as much. That includes 2.8 W/(m K) of tunnelling, which was calculated again with the walls' scattering added to the modes' widths. Of the heat in those grains, tunnelling aside, half is carried below 447 cm⁻¹ and nine tenths below 848, and the lowest three branches carry 30%. With tunnelling, the conductivity within such a grain is 1.08 W/(m K) along a, 3.42 along b and 4.02 along c. Tunnelling isn't calculated again for the mean values without four-phonon scattering and with one isotope of each element, but is held at 2.8 W/(m K).", "By the fitted force constants, the lowest optical mode at Γ is 44 cm⁻¹, with 82% of its kinetic energy on O (39% on O10 and 25% on O2); and the lowest mode of the waves that double the cell, at q = (0, 1/2, 1/2), is 28 cm⁻¹, moving the atoms mostly along a, with 65% of its kinetic energy on O (13% on O5) and 22% on Na (11% on Na1 and 10% on Na2). Under 40 cm⁻¹ the fit can be off by tens of cm⁻¹, and can hide a weak instability. A mode can be low because its atoms are heavy, so these shares needn't show which atom is held most loosely.", "At 600 K its phonons are strongly damped. Heat then also shifts their frequencies, which is left out, and can change the value by a third or more. The widths and the four-phonon share may be too high, and the conductivity too low, since the crystal has stiff bonds, with phonons up to 3611 cm⁻¹, and where such bonds swing, as in a molecular ion, this method can overstate four-phonon scattering. Hydrogen's zero-point motion is large, and its effect on the force constants is left out. In our test, r²SCAN gave LiH 1.5 times its measured conductivity, and NaH 3 times a pressed pellet's.", "In its harmonic spectrum, by frozen waves, a mode at Γ or on the zone's boundary is too soft, beside the calculation's noise, to be sure of its frequency or that it's real."]}, "run_times": {"this_property": ["Drawing of randomly displaced supercells: 15 s on 4 vCPUs (AMD EPYC).", "r²SCAN+rVV10 single point, 146 runs: from 9 s (208 atoms, 1 k-point) to 1.9 min (156 atoms, 4 k-points) on 16 vCPUs (Intel Xeon), summing to 69 min.", "r²SCAN DFPT permittivity and Born charges with their ground state (52 atoms, 24 k-points, further k-points of its own for the field's response): 45 s on 16 vCPUs (Intel Xeon).", "phono3py and FourPhonon, phonon Boltzmann transport with three-phonon scattering and randomly sampled four-phonon processes, after a fit of force constants to given forces (52 atoms, 75 three-phonon q-points): 92 min on 16 vCPUs (Intel Xeon).", "Together these used 43 vCPU-hours."]}}